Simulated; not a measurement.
{"formula": "SrBi2Nb2O9", "space_group": "Cmc2_1", "property": "each d shell's own U and V, and the gap and moments with them", "method": {"name": "linear response for U and V in r²SCAN, starting from the crystal as relaxed in r²SCAN", "program": "dft", "settings": {"element": "Nb"}, "run_in": "r²SCAN+U+V", "as_run": ["The DFT code calculated U and V by linear response in r²SCAN, without spin and with no atom moved, and repeated that until they were self-consistent."], "by_quantity": ["band gap: r²SCAN with its own U and V"], "in_general": "U, the repulsion within a d shell, and V, that with the ligands' p shells, come from their occupations' response to shifted levels, self-consistently in r²SCAN, on the ground state's structure and magnetic order. A U belongs to its functional and orbitals, here the 2+ ions'. Gaps missed measured ones by 0.4 eV on average in chlorides, bromides and chalcogenides, and 1 in oxides. MnF₂'s is over 3 eV too narrow. The DFT code calculates the states, their responses and each U and V. Our own scripts take means, gaps and orbitals' shares from its outputs, and the middle of any V that it gives only as a range.", "caveats": ["U and V are calculated, but the orbitals on which they act were chosen here partly for giving gaps nearer to some measured ones, perhaps including this crystal's."]}, "notes": ["The DFT code calculated U and V by linear response in r²SCAN, without spin and with no atom moved, and repeated that until they were self-consistent."], "structure": {"cell": {"a": 24.981, "b": 5.573, "c": 5.591}, "sites": [["Sr", "4a", 0, 0.25, 0], ["Bi", "8b", 0.1998, 0.2188, 0.078], ["Nb", "8b", 0.0835, 0.2504, 0.4966], ["O", "4a", 0, 0.297, 0.4636], ["O", "8b", 0.0675, 0.0188, 0.7378], ["O", "8b", 0.0847, 0.4754, 0.1987], ["O", "8b", 0.1567, 0.1833, 0.4613], ["O", "8b", 0.2501, 0.479, 0.2829]], "relaxed_in": "r²SCAN", "starting_structure": "a calculated one from the Materials Project"}, "values": {"mean_U_by_linear_response_in_r²SCAN_in_eV": 4.35, "mean_V_to_the_ligands_by_linear_response_in_r²SCAN_in_eV": 1.34, "band_gap_by_r²SCAN+U+V_in_eV": 3.59, "band_gap_by_r²SCAN+U_with_its_own_U_and_no_V_in_eV": 3.33, "largest_moment_of_an_atom_by_r²SCAN+U+V_in_μB": 0}, "notes_on_the_results": {"notes": ["U: Nb 4.35 eV. V: Nb–O 1.35 eV at 1.88 Å and 1.24 eV at 2.12 Å, with 1.28 to 1.44 eV at lengths between.", "Raising the d levels of one Nb atom drives electrons out of its shell at 0.349 per eV with the potential held, and at 0.156 once the other electrons have responded. U is roughly the difference of those two rates' reciprocals.", "Occupations of the natural d orbitals, out of 1: Nb, 2.71 electrons, 0.34, 0.32, 0.24 × 2, 0.22 of each spin.", "Band gap: U and V give 3.59 eV, the same U alone gives 3.33 eV, and plain r²SCAN gives 2.81 eV.", "Within 0.3 eV of the k-mesh's band edges, the valence band is 84% O p and 16% other orbitals, and the conduction band 58% Nb d, 9% O p and 34% other orbitals. Here d is counted on the 2+ ions' orbitals, and the other orbitals are all the rest, such as s bands and the other cations' empty shells."]}, "run_times": {"this_calculation": ["r²SCAN+U+V self-consistent Hubbard parameters by DFPT with ground states and bands (28 atoms, 6 k-points, 9-point q-mesh): 16 min on 32 vCPUs (Intel Xeon)."]}}